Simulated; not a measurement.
{"formula": "PrMgPt", "space_group": "P-62m", "property": "orbital make-up of the electronic states", "method": {"name": "r²SCAN, with Löwdin's projections of the states", "program": "our DFT code", "known_error": "In our tests on 61 crystals, our DFT code and VASP agreed within 0.05 eV on a centre and 1 point on a share nine times in ten, but another choice of orbitals often changes a share by 10 to 60% of itself, and typically moves a centre by 0.1 eV, or by 0.3 for an early metal's d and 0.7 for a metal's p."}, "notes": ["Our DFT code projects the states on free atoms' orbitals, made orthogonal by Löwdin's method, and our own script averages over energy, so counts and shares are approximate.", "A shell's centre is the mean energy of the middle 80% of its filled states, over all its element's atoms, and its marks are the means around their 10% and 90% points. Its count includes its share of the bonds, so a formally empty shell has one too.", "Energies are from the Fermi level, and states are counted down to −12 eV, or −17 for Pr 5d. A shell may have gaps between its marks, so its centre is a mean and needn't be a level. Weight in a distant band can pull a mark far out, and the centre too.", "Densities of states are of both spins, and are converged to about 5%, except beside narrow peaks and in dips. Those at the Fermi level are averaged over about 0.1 eV, so beside a steep edge they take in its tail.", "The rest of the states lies in shells that aren't named, such as most elements' outer s, or in no orbital, as between the atoms. Most metals' empty p shells aren't projected on, so their neighbours' counts and shares take in part of that weight.", "The d shell of Pr is wide enough to take in part of the neighbours' states, so its weight in the filled states and at the Fermi level can be too high.", "These states are calculated without spin–orbit coupling, which would split Pt 5d.", "The remaining notes are on the crystal's structure and ground state.", "Pr is calculated as trivalent, with its 4f electrons held in the core, so their moment and levels are left out. Its PAW file is pslibrary's, regenerated with an added f projector that was set by agreement with VASP.", "The ground state's values with spin–orbit coupling are our DFT code's without it, plus the changes that VASP finds in r²SCAN, since our DFT code can't add it with our PAW files that hold 4f electrons in the core."], "structure": {"cell": {"a": 7.602, "c": 4.132}, "sites": [["Pr", "3f", 0.4136, 0, 0], ["Mg", "3g", 0.7626, 0, 0.5], ["Pt", "1a", 0, 0, 0], ["Pt", "2d", "1/3", "2/3", 0.5]], "relaxed_in": "r²SCAN", "starting_structure": "a measured one from the Crystallography Open Database"}, "values": {"filled_shells": {"Pr 5d": {"electrons_per_atom": 2.4, "centre_eV": -2.39, "lower_mark_eV": -4.5, "upper_mark_eV": -0.2}, "Pt 5d": {"electrons_per_atom": 9.2, "centre_eV": -3.42, "lower_mark_eV": -4.1, "upper_mark_eV": -2.8}}, "states_at_the_fermi_level_per_eV_per_atom": 0.79, "mean_states_per_eV_per_atom_in_ranges_from_the_fermi_level": {"−1.5 to 0 eV": 0.42, "−0.3 to 0 eV": 0.63, "0 to 0.3 eV": 0.79, "0 to 1.5 eV": 0.66}, "shares_at_the_fermi_level_percent": {"Pr 5d": 56, "Pt 5d": 8, "the rest": 36}, "states_at_the_fermi_level_per_eV_per_atom_of_its_element": {"Pr 5d": 1.31, "Pt 5d": 0.19}}, "ground_state": {"method": "r²SCAN", "program": "our DFT code", "energy_above_hull_meV_per_atom": 0, "magnetic_order_without_4f_moments": "none"}, "notes_on_the_results": {"notes": ["Within 1.5 eV of the Fermi level the density of states, per eV and atom and averaged over about 0.1 eV, is highest (0.80) at +0.05 eV. It stays above half of that from −0.72 to +1.28 eV. Within 1.5 eV of the Fermi level it is lowest (0.28) at −0.85 eV."]}, "run_times": {"this_property": ["Our DFT code, r²SCAN single point with density of states (9 atoms, 324 k-points, 1,600-point k-mesh for the density of states): 31 s on 16 vCPUs (AMD EPYC)."]}}